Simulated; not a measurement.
{"formula": "CaCo2Ge2", "space_group": "I4/mmm", "property": "electron–phonon coupling and superconductivity", "method": {"name": "An attempt at harmonic phonons and their coupling to the electrons by linear response in r²SCAN, without spin–orbit coupling, and then at the isotropic Eliashberg equations, with an assumed μ* of 0.13, the conventional value (arXiv:cond-mat/9604124), which we take at the phonons' root mean square energy", "program": "dft", "known_error": "In our tests on 39 superconductors it gave 0.3 to 5.5 times the measured transition temperature, and typically 1.3 times, on 20 its λ was typically 1.5 times the value inferred from experiment, and a few metals that hardly superconduct, or don't, got transitions of up to 12 K."}, "caution": "Some of these results are doubtful; see the notes after them.", "structure": {"cell": {"a": 3.946, "c": 10.279}, "sites": [["Ca", "2a", 0, 0, 0], ["Co", "4d", 0, 0.5, 0.25], ["Ge", "4e", 0, 0, 0.368]], "relaxed_in": "r²SCAN", "starting_structure": "a calculated one from the Materials Project"}, "values": {"electron_phonon_coupling_lambda": null, "superconducting_temperature_K": null}, "ground_state": {"method": "r²SCAN", "program": "dft", "energy_above_hull_meV_per_atom": 0, "magnetic_order": "antiferromagnetic", "kind_of_order_is_decided_in_this_method": false}, "notes_on_the_results": {"notes": ["No value is given. The ground state has moments, which a run in PBEsol didn't keep, and this calculation is of the crystal without them.", "The run's numbers follow all the same. They may be far off.", "The DFT code relaxed the crystal again in r²SCAN, where its volume is 0.4% smaller. Linear response gave its harmonic phonons and their coupling to the electrons, on a mesh that stands for a supercell 11 Å wide. The electrons' smearing of 0.4 eV, with which the phonons were calculated, can hide a weak charge-density wave. For the sums over the Fermi surface, the phonons and their coupling were interpolated onto a much denser mesh.", "Coupling: λ = 0.17, with 0.32 states per eV per atom at r²SCAN's Fermi level. The density of states is averaged over much less than 0.1 eV, and a mean over that range differs from it. The phonons that couple have a logarithmic mean of 19.1 meV and a root mean square of 22.3 meV, so λ⟨ω²⟩ = 83 meV². That product goes inversely as the mass of the atoms that move, so it weighs light atoms most, and compares the strength of scattering only between crystals of like masses. The highest phonon is 38.2 meV.", "Phonons under 18.0 meV give half of λ. By wavevector, the 43% of the zone that couples most strongly gives half. The three lowest of the 15 branches give 41%. By the atoms that move, Ca gives 0.03, Co gives 0.06 and Ge gives 0.08.", "Transition: the isotropic Eliashberg equations give none down to 0.1 K with an assumed repulsion of μ* = 0.13, or even 0.10.", "The coupling makes the electrons 1 + λ = 1.17 times as heavy, and with that their heat capacity over the temperature is γ = 4.35 mJ/(mol K²) per formula unit. The bands alone give a plasma energy of E = 3.8 eV and a Fermi speed of v = 0.53 × 10⁶ m/s, in the mean over directions. With no isotropic transition, no gap, penetration depth or coherence length is given.", "With an eighth of the points on the mesh for the Fermi surface, λ comes out 1% lower. The full mesh's density of states is within 3% of the converged one. The phonons' own mesh wasn't refined. At q = (0.5, 0, 0.5) in the reciprocal axes of the cell that is given, where a distortion would double the primitive cell, the phonons are merely interpolated, so an instability there could be missed.", "The remaining notes are on the crystal's structure and ground state.", "The magnetic order is undecided, since the lowest states are too close to rank with confidence. DFT often gives a metal weak moments that the real one lacks, so this one's may not be real."]}, "run_times": {"this_property": ["r²SCAN single point, 2 runs (5 atoms): 5 s (128 k-points) and 9 s (1,125 k-points) on 4 vCPUs (AMD EPYC).", "r²SCAN relaxation (5 atoms, 512 k-points, 5 steps): 11 s on 4 vCPUs (AMD EPYC).", "r²SCAN DFPT electron–phonon coupling with its ground state, Boltzmann resistivity and Eliashberg equations (5 atoms, 432 k-points, 16-point q-mesh, 8,192-point fine k- and q-mesh): 35 min on 16 vCPUs (AMD EPYC).", "Together these used 9.3 vCPU-hours."]}}